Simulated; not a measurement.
{"formula": "Fe4Pd5Pt", "space_group": "P4/mmm", "property": "magnetic ground state among collinear orders", "method": {"name": "r²SCAN", "program": "dft", "known_error": "On metals of V to Ni other than oxides and halides in our tests, it told rightly whether a magnet has a net moment or is an antiferromagnet in 82 of 96, made strong magnets' net moments 14% too large on average, and gave moments to 13 of 22 that have no magnetic order. Its competing phases and elements may have used any of our builds. Put on one zero, their energies agreed within 0.13 meV per atom in nine of ten, but about one magnetic run in fifty ended in another state."}, "notes": ["The moments are spins alone, and a site's is that within a sphere whose radius is about 0.4 of its atom's shortest bond.", "A label such as Fe1 counts that element's sites, in the structure's order.", "The values with spin–orbit coupling rest on a further run, with no atom moved and the spins started along c. All the others leave it out.", "Moments that are too large can reverse the polarisation's sign, as they do in iron.", "r²SCAN puts the magnetic metals Cr, Fe and Co too low in energy beside many of their compounds, so one that has been made can seem unstable, most of all where that element is among its competing phases.", "In our tests r²SCAN made most magnetic metals' net moments too large, a few by over half. A weak moment can be several times too large, and even a large one may not be real."], "caution": "Some of these results are doubtful; see the notes after them.", "structure": {"cell": {"a": 2.716, "c": 18.972}, "sites": [["Fe", "2g", 0, 0, 0.0983], ["Fe", "2g", 0, 0, 0.2948], ["Pd", "1c", 0.5, 0.5, 0], ["Pd", "2h", 0.5, 0.5, 0.1964], ["Pd", "2h", 0.5, 0.5, 0.3904], ["Pt", "1b", 0, 0, 0.5]], "relaxed_in": "r²SCAN", "starting_structure": "a calculated one from the Alexandria database"}, "values": {"magnetic_order": "ferromagnetic", "kind_of_order_is_decided_in_this_method": false, "net_moment_μB_per_formula_unit": 14.56, "magnetisation_T": 1.21, "site_moments_μB": {"Fe1": 3.27, "Fe2": 3.31, "Pd1": 0.38, "Pd2": 0.38, "Pd3": 0.35, "Pt": 0.13}, "spin_polarisation_at_fermi_level_percent": -56, "with_spin_orbit": {"sizes_of_spin_moments_μB": {"Fe": 3.29, "Pd": 0.36}, "net_spin_moment_μB_per_formula_unit": 14.51}, "without_it_on_the_same_k_points": {"sizes_of_spin_moments_μB": {"Fe": 3.29, "Pd": 0.37}, "net_spin_moment_μB_per_formula_unit": 14.57}, "list_of_orders": [{"order": "parallel spins", "energy_meV_per_magnetic_atom": 0}, {"order": "spins opposed in none of the Fe1–Fe1 pairs at 2.72 Å, none at 3.72 Å, none of the Fe1–Fe2 pairs at 3.72 Å and all of the Fe2–Fe2 pairs at 7.76 Å", "energy_meV_per_magnetic_atom": 3.2}, {"order": "spins opposed in none of the Fe1–Fe1 pairs at 2.72 Å, none at 3.72 Å, half of the Fe1–Fe2 pairs at 3.72 Å and all of the Fe2–Fe2 pairs at 7.76 Å", "energy_meV_per_magnetic_atom": 20}, {"order": "spins opposed in all of the Fe1–Fe1 pairs at 2.72 Å, all at 3.72 Å, all of the Fe1–Fe2 pairs at 3.72 Å and none of the Fe2–Fe2 pairs at 7.76 Å", "energy_meV_per_magnetic_atom": 146}]}, "ground_state": {"method": "r²SCAN", "program": "dft", "energy_above_hull_meV_per_atom": 71}, "notes_on_the_results": {"notes": ["By their coarse meshes of k-points, the list's energies can be several meV off.", "The polarisation is averaged over about 0.1 eV, and is negative since it favours the minority spin.", "The magnetic order is undecided, since the lowest states are too close to rank with confidence. One of them has opposed spins and no net moment, and the values are for another.", "This is the lowest state found from 29 collinear starts. The list's distances and energies, per Fe, are from rougher runs with fewer k-points, on the structure relaxed from parallel spins. With the two compared states relaxed and with the full k-points, the best other state lies 1.9 meV per Fe higher. The list leaves out further states, from +26 up."]}}